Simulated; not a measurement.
{"formula": "Ba8PdPtAu2", "space_group": "P2/m", "property": "orbital make-up of the electronic states", "method": {"name": "r²SCAN, with Löwdin's projections of the states", "program": "our DFT code", "known_error": "In our tests on 61 crystals, our DFT code and VASP agreed within 0.05 eV on a centre and 1 point on a share nine times in ten, but another choice of orbitals often changes a share by 10 to 60% of itself, and typically moves a centre by 0.1 eV, or by 0.3 for an early metal's d and 0.7 for a metal's p."}, "notes": ["Our DFT code projects the states on free atoms' orbitals, made orthogonal by Löwdin's method, and our own script averages over energy, so counts and shares are approximate.", "A shell's centre is the mean energy of the middle 80% of its filled states, over all its element's atoms, and its marks are the means around their 10% and 90% points. Its count includes its share of the bonds, so a formally empty shell has one too.", "Energies are from the Fermi level, and states are counted down to −12 eV, or −17 for Ba 5p. A shell may have gaps between its marks, so its centre is a mean and needn't be a level. Weight in a distant band can pull a mark far out, and the centre too.", "Densities of states are of both spins, and are converged to about 5%, except beside narrow peaks and in dips. Those at the Fermi level are averaged over about 0.1 eV, so beside a steep edge they take in its tail.", "The rest of the states lies in shells that aren't named, such as most elements' outer s, or in no orbital, as between the atoms. Most metals' empty p shells aren't projected on, so their neighbours' counts and shares take in part of that weight.", "The empty d shell of Ba is projected on for the shares, and not for the counts.", "The d shell of Ba is wide enough to take in part of the neighbours' states, so its weight at the Fermi level can be too high.", "These states are calculated without spin–orbit coupling, which would split Au 5d, Ba 5p and Pt 5d."], "structure": {"cell": {"a": 7.637, "b": 9.523, "c": 7.711, "beta": 90.42}, "sites": [["Ba", "2m", 0.2847, 0, 0.3034], ["Ba", "2n", 0.2822, 0.5, 0.3004], ["Ba", "4o", 0.2027, 0.2532, 0.8145], ["Pd", "1a", 0, 0, 0], ["Pt", "1b", 0, 0.5, 0], ["Au", "2l", 0.5, 0.2507, 0.5]], "relaxed_in": "r²SCAN", "starting_structure": "a calculated one from the Alexandria database"}, "values": {"filled_shells": {"Ba 5p": {"electrons_per_atom": 6.0, "centre_eV": -14.48, "lower_mark_eV": -14.7, "upper_mark_eV": -14.3}, "Pd 4d": {"electrons_per_atom": 9.7, "centre_eV": -2.93, "lower_mark_eV": -3.1, "upper_mark_eV": -2.8}, "Pt 5d": {"electrons_per_atom": 9.5, "centre_eV": -3.07, "lower_mark_eV": -3.2, "upper_mark_eV": -2.9}, "Au 5d": {"electrons_per_atom": 9.8, "centre_eV": -4.88, "lower_mark_eV": -5.0, "upper_mark_eV": -4.8}}, "states_at_the_fermi_level_per_eV_per_atom": 0.56, "mean_states_per_eV_per_atom_in_ranges_from_the_fermi_level": {"−1.5 to 0 eV": 0.56, "−0.3 to 0 eV": 0.48, "0 to 0.3 eV": 0.74, "0 to 1.5 eV": 1.43}, "shares_at_the_fermi_level_percent": {"Ba 5d": 66, "Pt 5d": 1, "Pd 4d": 1, "the rest": 33}, "states_at_the_fermi_level_per_eV_per_atom_of_its_element": {"Ba 5d": 0.55, "Pd 4d": 0.041, "Pt 5d": 0.044, "Au 5d": 0.016}}, "ground_state": {"method": "r²SCAN", "program": "our DFT code", "energy_above_hull_meV_per_atom": 0, "magnetic_order": "none"}, "notes_on_the_results": {"notes": ["Within 1.5 eV of the Fermi level the density of states, per eV and atom and averaged over about 0.1 eV, is highest (2.30) at +0.80 eV. Unaveraged, it is under 0.002, as in a gap or a very light band, from about −2.03 to −1.33 eV."]}, "run_times": {"this_property": ["Our DFT code, r²SCAN single point with density of states, 2 runs (12 atoms, 100 k-points, 567-point k-mesh for the density of states): 74 to 89 s each on 16 vCPUs (AMD EPYC).", "Of these, the runs added for the analysis of the shells (methods run: r²SCAN) used 20 vCPU-minutes.", "Of these, the runs added for the analysis of the Fermi level (methods run: r²SCAN) used 24 vCPU-minutes.", "A calculation may also rest on runs that weren't added for it."]}}